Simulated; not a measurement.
{"formula": "KAuC2", "space_group": "P4/mmm", "property": "band gap under pressure", "method": {"name": "r²SCAN, from cells of slightly less and more volume with the shape and atoms relaxed, at 0 K", "program": "dft", "known_error": "In our tests of r²SCAN on nine mostly stiff crystals without moments, the gap's dE/d ln V was on average 1.0 eV from the measured one and its dE/dP 7 meV per GPa, though a soft crystal's error per GPa can be many times that."}, "notes": ["The slopes leave out spin–orbit coupling, which can change them.", "The remaining notes are on the crystal's structure and ground state.", "In an intermetallic compound, boride, carbide or silicide of a transition metal, the gap in r²SCAN can be too wide as well as too narrow.", "With spin–orbit coupling a gap in r²SCAN is usually too narrow, so it needn't be nearer the real one than the gap without."], "caution": "Some of these results are doubtful; see the notes after them.", "values": {"gap_slope_with_pressure_meV_per_GPa": -68.1, "gap_slope_with_log_volume_eV": 1.47, "least_direct_gap_slope_with_log_volume_eV": 0.77, "hydrostatic_bulk_modulus_GPa": 21.5}, "structure": {"cell": {"a": 4.251, "c": 5.193}, "sites": [["K", "1a", 0, 0, 0], ["Au", "1d", 0.5, 0.5, 0.5], ["C", "2h", 0.5, 0.5, 0.1193]], "relaxed_in": "r²SCAN", "starting_structure": "a calculated one from the Materials Project"}, "ground_state": {"method": "r²SCAN", "program": "dft", "energy_above_hull_meV_per_atom": 310, "band_gap_eV": 2.04, "band_gap_with_spin_orbit_eV": 1.81, "magnetic_order": "none"}, "notes_on_the_results": {"notes": ["With 2% less and more volume (steps of 0.02 in ln V), and the shape and atoms relaxed, the pressure changes by +0.45 and −0.41 GPa, which is a bulk modulus of 21.5 GPa. Each 1% of volume changes a by 0.48% and c by 0.05%.", "The r²SCAN gap changes by −30 meV when squeezed and by +29 meV when stretched, so dE/d ln V is 1.47 eV and dE/dP is −68.1 meV per GPa.", "The least direct gap changes by −15 meV when squeezed and by +16 meV when stretched, so its dE/d ln V is 0.77 eV and its dE/dP is −35.9 meV per GPa.", "A slope of under 1 eV in the volume is within the method's error, so even its sign is unsure."]}, "run_times": {"this_property": ["r²SCAN relaxation in a fixed cell, 5 runs (4 atoms, 360 k-points): from 8 s (1 step) to 15 s (2 steps) on 4 vCPUs (Intel Xeon), summing to 56 s.", "r²SCAN single point with band energies, 3 runs (4 atoms, 96 k-points, bands at 44 k-points): 6 to 7 s each on 4 vCPUs (Intel Xeon), summing to 20 s.", "Together these used 5.1 vCPU-minutes."]}}